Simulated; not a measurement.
{"material": "Fm-3m Ir(111) on Im-3m Fe(111)", "family": "joints between two conductors", "design": {"substrate": "Fe", "film": "Ir", "fit": 1}, "method": "One abrupt interface between two stoichiometric slabs in vacuum, at 0 K, with the film strained to the substrate. Each crystal was relaxed beforehand in r²SCAN+rVV10 in VASP. The learned potential PET-MAD ranked its faces and endings, and with D3 chose the arrangement, and but for a ferromagnet set the film's thinning and inner displacements and each slab's far face, which DFT holds as they are. r²SCAN+rVV10 in our DFT code (PAW, 480 eV, dipole correction) relaxed up to 6 Å on each side of the interface, and the same atoms of each slab alone, for up to three pairs of endings. The values are those of the pair with the highest work of separation less what its two cuts cost in the potential.", "check_against_measurements": {"summary": "The works were compared with published values for 30 pairs. The 6 pairs of solid elements, whose values rest on estimated surface energies, were 0.27 J/m² off (root mean square), but the 24 of a metal on a carbide, nitride or boride, mostly measured as liquid drops and then raised by 28% (the median by which the solid metals' calculated surface energies exceed their liquids' measured surface tensions), were 1.3 J/m² too high on average, and their differences hardly beat predicting none (1.15 against 1.26 J/m²). The work functions of 41 faces, nearly all of elements, were 0.31 eV off, and 0.11 eV too low on average. Works between other compounds, and the distance, are unchecked. About a fifth of the library was added after this comparison: most of its magnets, ordered alloys and semimetals, every crystal of over 24 atoms, and those with Pr, Nd or a noble gas.", "properties": {"work of separation": {"bar": "missed, with an error in a change of 1.18 J/m², against a bar of 0.45 and 1.44 for predicting no change", "least_change_taken_as_resolved": "1.45 J/m²"}, "contact potential": {"bar": "missed, with an error in a change of 0.41 eV, against a bar of 0.30 and 0.82 for predicting no change", "least_change_taken_as_resolved": "0.45 eV"}}}, "warnings": ["Nothing tests whether the two crystals would react, or whether this interface could be grown. Other faces, endings or oxygen contents can give very different values."], "substrate": {"formula": "Fe", "space_group": "Im-3m", "lattice_lengths_A": [2.855, 2.855, 2.855], "face": "(111)", "cells_in_the_ending": 1, "outer_planes_before_relaxing": "Fe, Fe at 0.8 Å, Fe at 1.6 Å, Fe at 2.5 Å", "bare_work_function_eV": 3.84}, "film": {"formula": "Ir", "space_group": "Fm-3m", "lattice_lengths_A": [3.833, 3.833, 3.833], "face": "(111)", "cells_in_the_ending": 1, "outer_planes_before_relaxing": "Ir, Ir at 2.2 Å", "bare_work_function_eV": 5.64}, "fit": "7 cells of Ir(111) on 3 of Fe(111), with [2-31] along [1-21], in 42.4 Å² and 84 atoms; the film is strained by −2.5% and −2.5% in the plane and +1.4% along its normal", "values": {"work_of_separation_J_per_m2": 4.7, "shortest_distance_across_A": 2.41, "contact_potential_eV": 1.8}, "standard_errors": {}, "definitions": {"work_of_separation_J_per_m2": "The energy to part the interface into two relaxed slabs, with the film still strained.", "shortest_distance_across_A": "The shortest distance between an atom of the substrate and one of the film.", "contact_potential_eV": "The film's work function less the substrate's, on the bare faces that join."}, "search": ["the learned potential PET-MAD, with D3's dispersion, relaxed 32 placings, and has a work of separation of 5.92 J/m² for this one", "the potential has no spin, and was given Cr in place of Fe", "in the search, ferromagnetic Fe kept its bulk's structure throughout"], "other_endings": [], "bonding": "shortest distance across 2.41 Å (Ir–Fe, the film's atom first); contacts within 1.17 times their covalent radii and 0.7 Å of both atoms' shortest: Ir–Fe 51.9 per nm² at 2.41–2.97 Å", "structure": {"cell_A": [[0.0, 6.993, 0.0], [-6.056, -3.497, 0.0], [0.0, 0.0, 38.4]], "symbols": "Fe Fe Fe Fe Fe Fe Fe Fe Fe Fe Fe Fe Fe Fe Fe Fe Fe Fe Fe Fe Fe Fe Fe Fe Fe Fe Fe Fe Fe Fe Fe Fe Fe Fe Fe Fe Fe Fe Fe Fe Fe Fe Ir Ir Ir Ir Ir Ir Ir Ir Ir Ir Ir Ir Ir Ir Ir Ir Ir Ir Ir Ir Ir Ir Ir Ir Ir Ir Ir Ir Ir Ir Ir Ir Ir Ir Ir Ir Ir Ir Ir Ir Ir Ir", "substrate_atoms": 42, "positions_from_the_learned_potential_A": [[-4.04, 2.33, 7.28], [-4.04, 0.0, 8.1], [-2.02, 1.17, 8.93], [-4.04, 2.33, 9.75], [-4.04, -0.0, 10.57], [-2.02, 1.17, 11.4], [-4.04, 2.33, 12.22], [-4.04, -0.0, 13.05], [-2.02, 1.17, 13.87], [-4.04, 2.33, 14.69], [-4.04, -0.0, 15.52], [-2.02, 1.17, 16.34], [-4.04, 2.33, 17.17], [-4.04, -0.0, 17.99], [-0.0, 2.33, 7.28], [-0.0, 0.0, 8.1], [-4.04, 4.66, 8.93], [-0.0, 2.33, 9.75], [0.0, 0.0, 10.57], [-4.04, 4.66, 11.4], [-0.0, 2.33, 12.22], [-0.0, 0.0, 13.05], [-4.04, 4.66, 13.87], [-6.06, -1.17, 14.69], [-0.0, 0.0, 15.52], [-4.04, 4.66, 16.34], [-0.0, 2.33, 17.17], [0.0, 0.0, 17.99], [-2.02, -1.17, 7.28], [-2.02, 3.5, 8.1], [-6.06, 1.17, 8.93], [-2.02, 5.83, 9.75], [-2.02, 3.5, 10.57], [-6.06, 1.17, 11.4], [-2.02, 5.83, 12.22], [-2.02, 3.5, 13.05], [-0.0, 4.66, 13.87], [-2.02, 5.83, 14.69], [-2.02, 3.5, 15.52], [0.0, 4.66, 16.34], [-2.02, 5.83, 17.17], [-2.02, 3.5, 17.99], [-0.29, 6.16, 31.12], [-1.45, 5.16, 28.92], [-1.73, -0.33, 26.7], [-0.29, 6.16, 24.44], [-1.43, 5.17, 22.2], [-1.74, -0.35, 19.79], [-3.75, 3.16, 31.12], [-4.91, 2.16, 28.92], [-5.19, 3.67, 26.7], [-3.75, 3.15, 24.46], [-4.9, 2.14, 22.21], [-5.14, 3.63, 20.09], [-4.62, 0.66, 31.12], [-5.77, -0.33, 28.92], [-0.0, 4.66, 26.7], [-4.62, 0.66, 24.44], [-5.79, -0.32, 22.21], [-0.0, 4.66, 18.85], [-1.16, 3.66, 31.12], [-2.31, 2.66, 28.92], [-2.6, 4.17, 26.7], [-1.16, 3.66, 24.44], [-2.29, 2.66, 22.18], [-2.59, 4.22, 20.09], [-2.02, 1.16, 31.12], [-3.18, 0.17, 28.92], [-3.46, 1.67, 26.7], [-2.02, 1.17, 24.43], [-3.18, 0.18, 22.18], [-3.47, 1.68, 19.79], [-2.89, -1.33, 31.12], [-4.04, -2.33, 28.92], [-4.33, -0.83, 26.7], [-2.88, -1.32, 24.46], [-4.04, -2.33, 22.32], [-4.38, -0.86, 20.09], [-5.48, -1.83, 31.12], [-0.58, 0.66, 28.92], [-0.87, 2.17, 26.7], [-5.49, -1.83, 24.46], [-0.59, 0.65, 22.18], [-0.85, 2.16, 19.79]], "relaxed_positions_A": [[-4.04, 2.33, 7.28], [-4.04, 0.0, 8.1], [-2.02, 1.17, 8.93], [-4.04, 2.33, 9.75], [-4.04, 0.0, 10.57], [-2.02, 1.17, 11.4], [-4.04, 2.33, 12.22], [-4.04, -0.0, 13.03], [-2.02, 1.17, 13.84], [-4.04, 2.33, 14.71], [-4.05, -0.01, 15.47], [-2.02, 1.16, 16.28], [-4.21, 2.44, 17.31], [-3.67, 0.19, 17.82], [0.0, 2.33, 7.28], [0.0, 0.0, 8.1], [-4.04, 4.66, 8.93], [0.0, 2.33, 9.75], [0.0, 0.0, 10.57], [-4.04, 4.66, 11.4], [0.0, 2.33, 12.22], [0.0, -0.0, 13.03], [-4.04, 4.66, 13.86], [-6.06, -1.17, 14.72], [0.01, -0.01, 15.47], [-4.04, 4.66, 16.4], [0.18, 2.42, 17.31], [-0.35, 0.22, 17.82], [-2.02, -1.17, 7.28], [-2.02, 3.5, 8.1], [-6.06, 1.17, 8.93], [-2.02, 5.83, 9.75], [-2.02, 3.5, 10.57], [-6.06, 1.17, 11.4], [-2.02, 5.83, 12.22], [-2.02, 3.5, 13.03], [-0.0, 4.66, 13.87], [-2.02, 5.83, 14.72], [-2.02, 3.51, 15.47], [0.0, 4.66, 16.39], [-2.03, 5.62, 17.31], [-2.04, 3.08, 17.82], [-0.29, 6.16, 30.98], [-1.44, 5.16, 28.78], [-1.73, -0.33, 26.55], [-0.28, 6.16, 24.31], [-1.42, 5.16, 22.07], [-1.72, -0.35, 19.82], [-3.75, 3.16, 30.98], [-4.9, 2.16, 28.78], [-5.19, 3.67, 26.55], [-3.74, 3.16, 24.31], [-4.91, 2.15, 22.07], [-5.14, 3.62, 19.86], [-4.61, 0.67, 30.98], [-5.76, -0.33, 28.78], [0.0, 4.67, 26.55], [-4.61, 0.67, 24.31], [-5.77, -0.32, 22.07], [0.0, 4.66, 19.01], [-1.15, 3.66, 30.98], [-2.3, 2.66, 28.78], [-2.59, 4.17, 26.55], [-1.15, 3.67, 24.31], [-2.3, 2.67, 22.06], [-2.58, 4.23, 19.87], [-2.02, 1.16, 30.98], [-3.17, 0.17, 28.78], [-3.46, 1.67, 26.55], [-2.02, 1.17, 24.29], [-3.17, 0.17, 22.06], [-3.47, 1.67, 19.82], [-2.88, -1.33, 30.98], [-4.03, -2.33, 28.78], [-4.32, -0.83, 26.55], [-2.88, -1.33, 24.31], [-4.03, -2.33, 22.08], [-4.39, -0.85, 19.87], [-5.48, -1.83, 30.98], [-0.57, 0.67, 28.78], [-0.86, 2.17, 26.55], [-5.48, -1.83, 24.31], [-0.57, 0.66, 22.06], [-0.85, 2.18, 19.82]], "largest_force_eV_per_A": 0.077}, "run_times": ["structure search with the learned potential PET-MAD and D3 (84 atoms): 144 s on 16 vCPUs (AMD EPYC).", "r²SCAN+rVV10 relaxation of a slab in our DFT code, 5 runs (42 to 84 atoms): 67 to 4,850 s each on 16 vCPUs (AMD EPYC).", "r²SCAN+rVV10 single point of a slab in our DFT code (84 atoms): 1,386 s on 60 vCPUs (AMD EPYC).", "r²SCAN+rVV10 single point of a slab in our DFT code, 2 runs (42 atoms): 49 to 482 s each on 16 vCPUs (AMD EPYC)."]}